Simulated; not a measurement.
{"formula": "Ag3Sb4F24", "space_group": "I-43d", "property": "surface energy and work function", "of": {"face": "(1 0 0)", "terminations": ["2 F (out of Sb2F4), with 2 F at 0.64 Å, Ag at 0.76 Å, 2 F at 1.02 Å, Sb2F2 (out of Sb2F4) at 1.51 Å and 4 F at 2.14 Å beneath it as cut", "2 F (out of Sb2F4), with 2 F at 0.64 Å, 2 F at 1.02 Å, Sb2F2 (out of Sb2F4) at 1.51 Å and 4 F at 2.14 Å beneath it as cut"]}, "method": {"name": "r²SCAN on a slab", "program": "dft", "known_error": "In our r²SCAN tests on four faces of Fe and Ni, work functions were 0.25 to 1.0 eV too low, and Fe's mean surface energy matched measurement; other magnets' are untested."}, "notes": ["The slab was started in the crystal's magnetic order, and no other was tried at the face.", "The surface stress is rough: in our test on one face of a metal, it went from 0.8 to 1.9 N/m with the mesh and the thickness.", "The cut isn't flat, but goes round some atoms.", "The cut breaks 3.9 Ag–F (2.30 Å) bonds per nm², besides 6.6 Ag–F (2.73 Å) contacts, for the two new faces together.", "The slab's two sides differ, so its energy and stress are their means, and any pair of numbers is in the order of the terminations.", "The slab is bare and stoichiometric. A learned potential (PET-OMat) chose its cut and starting positions, from which r²SCAN relaxed it, with its middle held. A reconstruction may have been missed, and no other thickness was tried.", "The values leave out spin–orbit coupling.", "The remaining notes are on the crystal's structure and ground state.", "Without a U, r²SCAN can turn an insulating oxide or halide with moments into a metal.", "r²SCAN can give a metal moments that are too large, or that the real one lacks, and can choose the wrong order."], "caution": "Some of these results are doubtful; see the notes after them.", "values": {"mean_surface_energy_J_per_m2": 0.19, "work_function_eV": [8.17, 9.05], "mean_tensile_surface_stress_averaged_over_directions_N_per_m": 0.3, "outer_atoms_move_out_from_slab_middle_A": [{"F": 0.37}, {"F": -0.05}]}, "structure": {"cell": {"a": 12.349}, "sites": [["Ag", "12a", 0.375, 0, 0.25], ["Sb", "16c", 0.0621, 0.0621, 0.0621], ["F", "48e", 0.0144, 0.4341, 0.3965], ["F", "48e", 0.0125, 0.1348, 0.1865]], "relaxed_in": "r²SCAN", "starting_structure": "a calculated one from the Materials Project", "slab": {"atoms": 124, "thickness_A": 12.3, "surface_cell": {"a": 12.35, "b": 12.35, "gamma": 90.0}}}, "ground_state": {"method": "r²SCAN", "program": "dft", "energy_above_hull_meV_per_atom": 0, "magnetic_order": "ferromagnetic"}, "notes_on_the_results": {"notes": ["The work function lies outside the usual range, so it may be wrong.", "Relaxing moves F atoms by up to 1.3 Å, so the values are of a face that has rearranged, and may no longer end as it was cut.", "The atoms of so soft a crystal can stay where the learned potential left them, with forces under the limit, so the outer atoms' moves are unsure.", "The remaining notes are on the crystal's structure and ground state.", "The Ag ions lie on a symmetry axis and, by a rough count from the net moment, may have their d level partly filled. Uniform strains that split it led to no clearly lower state, but no run started from a Jahn–Teller distortion that alternates from ion to ion. So r²SCAN could have missed a gap that needs such a distortion, or an order of the orbitals or charges.", "The ground state's Fermi level lies about 0.3 eV above a gap of about 0.4 eV, with 4 electrons between them for every 62 atoms, and less than 0.1 eV below a gap of about 2.7 eV, with 2 holes between them for every 62 atoms. A functional without exact exchange, or a high symmetry, can spread out a carrier that the real crystal traps."]}, "run_times": {"this_property": ["The learned potential PET-OMat, first guess at the structure, which DFT may not use (62 atoms): 13 s on 4 vCPUs (AMD EPYC).", "The learned potential PET-OMat, screening and relaxations of candidate slabs, 4 runs: from 9 s (at most 96 atoms) to 6.2 min (at most 152 atoms, 2 faces) on 16 vCPUs (Intel Xeon), summing to 11 min.", "r²SCAN relaxation in a fixed cell (124 atoms, 9 k-points, spin-polarised, cell with vacuum, 8 steps): 12 min on 16 vCPUs (AMD EPYC).", "r²SCAN relaxation in a fixed cell (124 atoms, 16 k-points, spin-polarised, cell with vacuum, 10 steps): 14 min on 32 vCPUs (AMD EPYC).", "r²SCAN single point, 3 runs (spin-polarised): from 6.5 min (62 atoms, 275 k-points) to 8.6 min (124 atoms, 25 k-points, cell with vacuum) on 16 vCPUs (AMD EPYC), summing to 22 min.", "r²SCAN single point (124 atoms, 36 k-points, spin-polarised, cell with vacuum): 7.8 min on 32 vCPUs (AMD EPYC).", "Together these used 24 vCPU-hours.", "These runs were for 2 cuts of its faces together."]}}